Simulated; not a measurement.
{"formula": "Y2Ag3In", "space_group": "Fmmm", "property": "optical response and colour of a metal", "method": {"name": "r²SCAN", "program": "dft", "known_error": "In our tests on 21 metals, its reflectance near 633 nm missed the measured one by 4 percentage points in the median, but by 19 to 28 in copper, TiN and AuAl₂, and in an earlier test by 38 in VN."}, "notes": ["The spectrum is that of independent particles, without local fields or spin–orbit coupling. The free electrons' damping isn't calculated, but taken as 0.1 eV. The transitions between bands are smeared by 0.1 eV, and their lifetimes, which would smooth peaks and dips, are left out.", "A reflectance is a flat surface's at normal incidence, and the colour is that of its mirror reflection in daylight. They and ε are means over polarisations. The film is free-standing and has that mean ε, and the sunlight is AM1.5G. The sphere is far smaller than the wavelength, and a value for a range is a mean over photon energy.", "r²SCAN puts the filled d bands of Ag too high, so any transitions from them begin too low, in a true metal by some tenths of an eV.", "The lowest plasmon is taken as the first energy at which ε₁ rises through zero with an ε₂ under 2, or under 5 if that zero is sharp. The strongest peak of energy loss can lie far higher. Over 8 eV ε₁ often grazes zero, so the plasmon can be many eV wide, and another zero could have counted. Its energy hasn't been tested against measurement."], "values": {"unscreened_plasma_energy_of_free_electrons_eV": 3.95, "least_unscreened_plasma_energy_over_polarisations_eV": 3.63, "polarisation_of_plasmon_and_onset": "along a", "lowest_plasmon_eV": 11.41, "interband_onset_eV": null, "reflectance_percent": {"450 nm": 42, "550 nm": 56, "633 nm": 62, "650 nm": 62}, "permittivity_at_633_nm": {"ε1": -8.1, "ε2": 13}, "interband_ε2": {"0.5 eV": 83, "0.75 eV": 53, "1 eV": 31, "1.25 eV": 19, "1.5 eV": 15, "2 eV": 12, "3 eV": 7.0, "5 eV": 6.4}, "plasmonic_quality_−ε1/ε2_at_633_nm": 0.63, "colour_CIELAB": {"L*": 80, "a*": 3, "b*": 14, "C*": 14}, "sunlight_absorbed_by_an_opaque_piece_percent": 37, "daylight_through_a_10_nm_film_percent": 41, "width_of_hyperbolic_range_eV": 0.0, "absorption_of_a_small_sphere_in_water_um2_per_um3": {"400 to 700 nm": 28, "700 to 1350 nm": 6.0}, "mean_interband_ε2_from_800_to_2500_nm": 36}, "structure": {"cell": {"a": 6.821, "b": 9.564, "c": 16.644}, "sites": [["Y", "8f", 0.25, 0.25, 0.25], ["Y", "8g", 0.244, 0, 0], ["Ag", "8i", 0, 0, 0.1668], ["Ag", "16m", 0, 0.2492, 0.0828], ["In", "8i", 0, 0, 0.3343]], "relaxed_in": "r²SCAN", "starting_structure": "a calculated one from the Alexandria database"}, "ground_state": {"method": "r²SCAN", "program": "dft", "energy_above_hull_meV_per_atom": 58, "magnetic_order": "none"}, "notes_on_the_results": {"notes": ["The free electrons' plasma energy is 3.95 eV (4.5 along a, 3.6 along b and 3.6 along c). The plasmon is given for light polarised along a, where the crystal conducts best. With the transitions between bands, the lowest plasmon lies at 11.41 eV, where that polarisation's ε₁ rises through zero and ε₂, with the free electrons' part, is 0.77.", "Up to 8 eV, the mean ε₂ of the transitions between bands has a local peak of 7.7 at 5.4 eV. For light polarised along a, the ε₂ of the transitions between bands is already over 1 at 0.3 eV, the lowest energy that is looked at, so no onset is given. A clear window, in which it stays under 1 just above the plasmon, is looked for only where the plasmon lies under 5 eV.", "At 633 nm, depending on the polarisation, it reflects 65% along a, 61% along b and 60% along c, a contrast of 5 points.", "The absorption of a small sphere of it in water has no strong, clear peak between 0.5 and 5 eV, but rises to 60 μm² per μm³ by 5 eV. The sphere's plasmon needs ε₁ near −3.5 and a small ε₂.", "From 2.57 eV to 5.45 eV, ε₁ is negative for one polarisation and positive for another. But to count as hyperbolic it has to be larger in size than ε₂ in both, and no such range is 0.05 eV wide. Within that stretch it comes nearest at 3.28 eV, where ε is −4.3 + 5.9i along a, 2.1 + 6.5i along b and 2.6 + 6.9i along c."]}, "run_times": {"this_property": ["r²SCAN single point with independent-particle optics (12 atoms, 240 k-points, 120-point k-mesh for the optics, 191 bands, k·p interpolation between the k-points): 3.7 min on 4 vCPUs (Intel Xeon)."]}}